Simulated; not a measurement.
{"formula": "GaCl3", "space_group": "C2/m", "property": "electric field gradients and quadrupole couplings", "method": {"name": "r²SCAN+rVV10", "program": "dft", "known_error": "In our tests on 74 crystals, 83 quadrupole couplings of various elements lay typically 10% from the measured ones, and within 25% four times in five, though small ones can be far off."}, "notes": ["The gradients are for atoms at rest. Vzz is the tensor's principal value of largest size. A coupling is the size of eQVzz/h, for the isotope's tabulated quadrupole moment Q (Stone, IAEA, INDC(NDS)-0833, 2021). A site's number counts its element's sites in the structure's order.", "The remaining notes are on the crystal's structure and ground state.", "In a crystal of molecules, the gap in r²SCAN+rVV10 was typically 35 to 45% narrower than by G₀W₀ in our tests."], "caution": "Some of these results are doubtful; see the notes after them.", "structure": {"cell": {"a": 11.947, "b": 6.742, "c": 6.959, "beta": 125.78}, "sites": [["Ga", "4i", 0.1599, 0, 0.2322], ["Cl", "4g", 0, 0.2414, 0], ["Cl", "4i", 0.1937, 0, 0.5682], ["Cl", "4i", 0.3231, 0, 0.1965]], "relaxed_in": "r²SCAN+rVV10", "starting_structure": "a measured one from the Crystallography Open Database"}, "values": {"sites": {"Ga": {"Vzz_1e21_V_per_m2": -10.7, "asymmetry": 0.83, "isotope": "69Ga", "quadrupole_coupling_size_MHz": 44.2, "highest_NQR_line_MHz": 24.5}, "Cl1": {"Vzz_1e21_V_per_m2": -15.3, "asymmetry": 0.44, "Vzz_axis": "at 90° to its shortest bond (to Ga)", "isotope": "35Cl", "quadrupole_coupling_size_MHz": 30.2, "highest_NQR_line_MHz": 15.6}, "Cl2": {"Vzz_1e21_V_per_m2": 20.0, "asymmetry": 0.11, "Vzz_axis": "towards a neighbouring Ga", "isotope": "35Cl", "quadrupole_coupling_size_MHz": 39.6, "highest_NQR_line_MHz": 19.8}, "Cl3": {"Vzz_1e21_V_per_m2": 21.7, "asymmetry": 0.02, "Vzz_axis": "towards a neighbouring Ga", "isotope": "35Cl", "quadrupole_coupling_size_MHz": 43.0, "highest_NQR_line_MHz": 21.5}}}, "ground_state": {"method": "r²SCAN+rVV10", "program": "dft", "energy_above_hull_meV_per_atom": 0, "magnetic_order": "none"}, "notes_on_the_results": {"notes": ["By Löwdin's projections, Cl1's p orbital along the axis of Vzz holds 1.92 electrons, and the two across it 1.68 each on average; Cl2's p orbital along the axis of Vzz holds 1.58 electrons, and the two across it 1.90 each on average; Cl3's p orbital along the axis of Vzz holds 1.57 electrons, and the two across it 1.90 each on average. These counts move charge from anions to cations, so they compare only between sites with like neighbours, and to about 0.03 electron. In our tests such counts followed large changes of a gradient, but not always those of about 10%.", "Where the asymmetry is near 1, Vzz's sign and axis say little."]}, "run_times": {"this_property": ["r²SCAN+rVV10 single point with electric field gradients (8 atoms, 192 k-points): 15 s on 4 vCPUs (AMD EPYC).", "r²SCAN+rVV10 single point (8 atoms, 192 k-points): 25 s on 4 vCPUs (AMD EPYC).", "Together these used 2.7 vCPU-minutes."]}}